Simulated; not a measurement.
{"formula": "Mg2TeSe", "space_group": "P3m1", "property": "Raman spectrum", "method": {"name": "harmonic modes at Γ, from force constants by displacements in r²SCAN+rVV10, and Born charges and Raman tensors by perturbation theory in r²SCAN, with Placzek's formula for a powder's areas at 532 nm and 300 K, off resonance", "program": "The DFT code, with our own scripts for the modes, their symmetries and their areas", "known_error": "In our tests on 40 insulators, half of 110 measured Raman lines were met within 1.4%, and nine in ten within 7%; the line of largest area was the one that is measured strongest in 8 of 10 crystals (whose spectra we took from memory), and no efficiency was set against a measured one."}, "notes": ["Strongest means of largest area. Widths aren't calculated, and a narrow line may stand taller.", "Only a few kinds of bond are examined in naming a mode's motion, so it may also stretch others.", "Stability away from Γ wasn't calculated.", "The values leave out spin–orbit coupling.", "The remaining notes are on the crystal's structure and ground state.", "The gap in r²SCAN+rVV10 is typically 20 to 30% too narrow, by our tests.", "With spin–orbit coupling a gap in r²SCAN+rVV10 is usually too narrow, so it needn't be nearer the real one than the gap without."], "caution": "Some of these results are doubtful; see the notes after them.", "values": {"lines_allowed_by_symmetry": 6, "strongest_line_cm-1": 238, "strongest_line_percent_of_area": 41, "strongest_line_efficiency_1e-9_per_cm_per_sr": 67, "total_efficiency_1e-9_per_cm_per_sr": 170, "lines": [{"frequency_cm-1": 49, "symmetry": "E", "area_percent_of_strongest": null, "kinetic_energy_and_motion": "Se 45%, Te 35%, Mg 20%"}, {"frequency_cm-1": 144, "symmetry": "A1", "area_percent_of_strongest": 86, "kinetic_energy_and_motion": "Se 55%, Te 41%"}, {"frequency_cm-1": 238, "symmetry": "A1", "area_percent_of_strongest": 100, "kinetic_energy_and_motion": "Mg 86%; stretches Mg–Te"}, {"frequency_cm-1": 247, "symmetry": "E", "area_percent_of_strongest": 19, "kinetic_energy_and_motion": "Mg 77%, Se 23%; stretches Mg–Se"}, {"frequency_cm-1": 259, "symmetry": "E", "area_percent_of_strongest": 13, "kinetic_energy_and_motion": "Mg 84%; stretches Mg–Te"}, {"frequency_cm-1": 299, "symmetry": "A1", "area_percent_of_strongest": 29, "kinetic_energy_and_motion": "Mg 92%; stretches Mg–Se"}], "optical_modes_by_where_symmetry_allows_them": {"Raman and infrared": "3A1 + 3E"}, "mean_electronic_permittivity": 4.67}, "structure": {"cell": {"a": 4.38, "c": 7.116}, "sites": [["Mg", "1a", 0, 0, 0], ["Mg", "1b", "1/3", "2/3", 0.4598], ["Te", "1a", 0, 0, 0.6073], ["Se", "1b", "1/3", "2/3", 0.0989]], "relaxed_in": "r²SCAN+rVV10", "starting_structure": "a calculated one from the Alexandria database"}, "ground_state": {"method": "r²SCAN+rVV10", "program": "dft", "energy_above_hull_meV_per_atom": 35, "magnetic_order": "none"}, "notes_on_the_results": {"notes": ["Its lines under 50 cm⁻¹ aren't counted among the strongest, in the shares or in the efficiencies. They lie close to the laser's own line, and their areas go nearly as the inverse square of an unsure frequency. As calculated, and in percent of the strongest line above 50 cm⁻¹, the area is 14 at 49 cm⁻¹.", "The line at 144 cm⁻¹ is 86% as strong as the strongest, so a small error could make them change places.", "In the vibration at 238 cm⁻¹, with the largest move of an atom taken as 0.1 Å, the first-order changes of length include −0.03 to +0.03 Å for Mg–Se (2.57 to 2.63 Å long) and −0.01 to +0.11 Å for Mg–Te (2.74 to 2.79 Å long, and changing most at 2.79).", "For the three strongest lines above 50 cm⁻¹, the sites with at least 15% of the kinetic energy are: Mg1 (82%) in the A1 line at 238 cm⁻¹; Se (55%) and Te (41%) in the A1 line at 144 cm⁻¹; Mg2 (84%) in the A1 line at 299 cm⁻¹. An element's sites are numbered in the structure's order.", "With a least direct gap of only 2.39 eV in r²SCAN+rVV10, the Raman strengths are rough, and in our test a gap of 1.2 eV gave ZnO the wrong strongest line. They grow fast as a gap narrows, so any error in the gap shows in them, and a laser of 2.33 eV that is near the real gap, or above it, gives other strengths, by resonance.", "Polar modes are given at their transverse frequencies, with only the Raman area that is scattered within about 15 cm⁻¹ of those. Their longitudinal and oblique waves scatter at other frequencies, up to 327 cm⁻¹, and are left out of the lines, the total and the shares.", "The remaining notes are on the crystal's structure and ground state.", "Another structure of this formula, one from Alexandria in space group I-42d, lies 12 meV per atom below the crystal."]}, "run_times": {"this_property": ["r²SCAN+rVV10 finite-difference Γ-point phonons with their ground state (4 atoms, 144 k-points): 16 s on 16 vCPUs (AMD EPYC).", "r²SCAN DFPT permittivity and Born charges with their ground state (4 atoms, 144 k-points, further k-points of its own for the field's response): 37 s on 4 vCPUs (AMD EPYC).", "r²SCAN DFPT Raman tensors and χ⁽²⁾ with their ground state (4 atoms, 144 k-points, 320-point k-mesh for the density and further k-points of its own for the field's response): 65 s on 16 vCPUs (AMD EPYC).", "Together these used 24 vCPU-minutes."]}}